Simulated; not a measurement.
{"molecule": "Si(CF3)Cl2", "what": "The cross section and rate for the ionisation of dichloro(trifluoromethyl)silicon by electrons, with its polarisability, in the gas", "formula": "CCl2F3Si", "ligands": {"CF3": "trifluoromethyl"}, "about": "Each species is calculated as one molecule in vacuum, in its lowest form found. Molecules are chosen to fill series, and some have never been made.", "series": ["The ions of M(CF3)Cl2, in the gas", "The ions of SiCl2X, in the gas", "The ions of Si(CF3)X2, in the gas", "The ions of Si(CF3)₃₋ₙClₙ, in the gas", "The ions of Si(CF3)Clₙ, in the gas"], "method": {"structure": "The lowest form found of the neutral, a doublet, from starts that the learned potential OrbMol-v2 proposed. It was relaxed in ωB97X-D3(BJ), in PySCF.", "cross_section": "The binary-encounter-Bethe (BEB) model of Kim and Rudd (Phys. Rev. A 50, 3954), a formula with no fitted constant, on the binding and kinetic energies of Hartree–Fock orbitals from PySCF 2.15.1. Those are in def2-TZVP. The level with the largest share (94%) of the orbital that ωB97X-D3(BJ)'s ion lacks is moved to ωB97M-V's vertical ionisation energy, as is any that lies above that, and the others keep Hartree–Fock's energies, which are often too deep. The rates depend strongly on those levels, so they're rougher than the peak. It's the total over all the ions that a collision gives, but leaves out excitation followed by autoionisation. Orbitals of like energies are listed together. Atoms beyond Ne have that basis uncontracted, and SBKJC core potentials, after Huo and Kim (Chem. Phys. Lett. 319, 576). Ionisation from those cores is left out.", "on_G₀W₀'s_levels": "The same sum, on ωB97X-D3(BJ)'s orbitals in that basis, with their binding energies from PySCF's G₀W₀ (density-fitted, by analytic continuation), and with no level moved. Each estimates a band of the photoelectron spectrum, without spin–orbit coupling, though beyond about 20 eV a real band often breaks up into satellites. Levels that DFT puts deeper than 40 eV only keep DFT's energies, and are marked so. A level's make-up is Löwdin's, in the free atoms' orbitals. Each spin has levels of its own, which only roughly stand for the ion's multiplets.", "dipole_and_polarisability": "ωB97M-V without its VV10 term, in PySCF, with all electrons in x2c-TZVPPall and diffuse functions. The polarisability is the electronic part alone, from the dipole in small static fields."}, "checks_against_measurements": ["On 13 measured peak cross sections of main-group molecules (etchants, CO2 and halides of Si, Ga, Ge and Sn), BEB on Hartree–Fock's levels is off by a mean of 1.54 Å² (20.6%), and it misses the limits that were set beforehand (20% in values, 50% in their differences, and 85% of those with the right sign). Its mean signed error is -9.8%, and its largest is 3.71 Å². Its differences between related molecules are 38% off, and 10 of the 11 that are clearly not zero have the right sign. On those 13, BEB on G₀W₀'s levels is off by 22.7%, and misses the limits too. On 7 more (alcohols, oxides of nitrogen and C2H2), which are too few to judge, the two are off by 12.5% and 20.6%, or 16.1% and 19.5% with a rough value for SiMe4.", "The rates, and the cross sections away from the peak, aren't checked.", "On 240 measured photoelectron bands up to 20 eV, of 50 small closed-shell molecules with no metal (matched in order), G₀W₀ is off by a mean of 0.24 eV (1.6%) and at most 1.0 eV, which passes the limit of 3% that was set beforehand. On 58 measured first bands of closed shells, many with heavy atoms, G₀W₀ is off by a mean of 0.15 eV (1.3%) and at most 0.5 eV, which passes the limit of 3% that was set beforehand. Radicals' aren't checked.", "On 16 measured polarisabilities (of hydrides, halides, three metallocenes and OsO4), ωB97M-V is off by a mean of 0.31 Å³ (3.6%), which passes the limit of 6% that was set beforehand, as do its trends. It had no case like this one, so this counts as unchecked."], "vertical_ionisation_energy_eV": {"ωB97M-V": 9.28, "PBE0-D3(BJ)": 9.42, "r²SCAN-D4": 9.33, "B2GP-PLYP-D3(BJ)": 9.4, "CCSD(T)": 9.42}, "Hartree–Fock_orbitals_[binding_eV,kinetic_eV,electrons]": [[10.7, 24.2, 1, "moved to the ionisation energy"], [13.3, 24.5, 2], [13.3, 38.4, 1], [13.5, 23.5, 1], [13.6, 34.1, 1], [13.8, 23.7, 1], [14.2, 22.0, 1], [14.9, 21.2, 1], [15.0, 36.8, 1], [15.3, 41.1, 1], [15.6, 23.6, 1], [16.0, 23.6, 1], [17.9, 94.4, 2], [18.3, 78.0, 1], [18.3, 90.4, 3], [18.4, 44.2, 1], [19.2, 32.4, 1], [19.5, 84.6, 4], [22.5, 75.5, 4], [22.9, 55.6, 2], [26.7, 75.6, 2], [30.5, 14.9, 2], [31.3, 13.4, 2], [44.6, 105.3, 4], [47.1, 91.7, 2], [313.0, 436.5, 2], [716.9, 1013.4, 6]], "BEB_cross_section_Å²": {"10 eV": 0.0662, "12 eV": 0.256, "15 eV": 0.853, "20 eV": 2.99, "30 eV": 6.88, "50 eV": 10.7, "70 eV": 11.9, "100 eV": 12.1, "200 eV": 10.2, "500 eV": 6.27, "1000 eV": 3.89}, "its_peak": {"eV": 88, "Å²": 12.1}, "BEB_rate_coefficient_for_Maxwellian_electrons_m³_per_s": {"kT = 2 eV": {"value": 1.7e-16, "with_the_methods'_highest_and_lowest_ionisation_energies": [1.6e-16, 1.7e-16]}, "kT = 3 eV": {"value": 1.5e-15, "with_the_methods'_highest_and_lowest_ionisation_energies": [1.4e-15, 1.5e-15]}, "kT = 5 eV": {"value": 1.1e-14, "with_the_methods'_highest_and_lowest_ionisation_energies": [1.1e-14, 1.1e-14]}, "kT = 10 eV": {"value": 6.8e-14, "with_the_methods'_highest_and_lowest_ionisation_energies": [6.7e-14, 6.8e-14]}}, "on_G₀W₀'s_levels": {"G₀W₀_levels_[binding_eV,kinetic_eV,electrons,make-up]": [[9.7, 25.8, 1, "39% Si 3p, 28% Cl 3p"], [12.4, 47.2, 1, "48% Cl 3p, 25% F 2p"], [12.6, 25.0, 3, "98% Cl 3p"], [12.6, 42.7, 1, "58% Cl 3p, 20% F 2p"], [13.0, 24.5, 1, "98% Cl 3p"], [13.5, 24.1, 1, "83% Cl 3p"], [13.9, 28.3, 1, "70% Cl 3p"], [14.0, 35.3, 2, "61% Cl 3p"], [14.8, 31.2, 1, "74% Cl 3p"], [15.1, 35.1, 1, "70% Cl 3p"], [15.4, 96.1, 2, "100% F 2p"], [16.0, 80.0, 1, "82% F 2p"], [16.0, 87.4, 3, "93% F 2p"], [17.0, 84.7, 4, "99% F 2p"], [17.1, 33.2, 1, "49% Cl 3p, 21% F 2p"], [17.5, 34.0, 1, "43% Cl 3p, 23% F 2p"], [20.3, 47.4, 2, "42% F 2p, 30% C 2p"], [20.3, 77.3, 4, "75% F 2p"], [23.7, 78.0, 2, "50% F 2p, 21% C 2s"], [25.9, 15.0, 2, "85% Cl 3s"], [26.6, 13.3, 2, "77% Cl 3s"], [38.2, 105.7, 4, "82% F 2s"], [40.8, 90.0, 2, "69% F 2s"], [286.5, 435.9, 2, "100% C 1s", "DFT's"], [675.0, 1012.8, 6, "100% F 1s", "DFT's"]], "BEB_cross_section_Å²": {"10 eV": 0.0194, "12 eV": 0.183, "15 eV": 1.1, "20 eV": 3.77, "30 eV": 8.27, "50 eV": 12.5, "70 eV": 13.7, "100 eV": 13.8, "200 eV": 11.5, "500 eV": 7.04, "1000 eV": 4.35}, "its_peak": {"eV": 85, "Å²": 13.9}, "BEB_rate_coefficient_for_Maxwellian_electrons_m³_per_s": {"kT = 2 eV": 1.7e-16, "kT = 3 eV": 1.7e-15, "kT = 5 eV": 1.3e-14, "kT = 10 eV": 8.1e-14}, "agreement": "Its first level, at 9.75 eV, is 5% above ωB97M-V's vertical ionisation energy. Its peak is 14% above that on Hartree–Fock's levels, and its rate at kT = 3 eV is 17% above theirs."}, "in_ωB97M-V": {"dipole_moment_D": 1.51, "mean_polarisability_Å³": 10.5}, "atoms_in_ωB97X-D3(BJ)_Å": "Si 0.000 0.000 0.000; F -0.118 0.071 2.752; C -0.001 -0.833 1.762; F 1.139 -1.519 1.974; F -1.025 -1.700 1.886; Cl -1.736 1.046 -0.139; Cl 1.607 1.242 -0.046", "run_times": ["ωB97X-D3(BJ) relaxations of a neutral species, with its vibrations, and its single points in four functionals and with spin–orbit coupling, and its ions at that structure, its Hartree–Fock orbitals and its dipole in small fields, in PySCF (7 atoms): 527 s on 8 vCPUs (AMD EPYC).", "ωB97X-D3(BJ) single points of a neutral and its cation, with the neutral's Hartree–Fock orbitals and G0W0 levels, in PySCF (7 atoms): 145 s on 4 vCPUs (Intel Xeon)."]}